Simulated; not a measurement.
{"formula": "SrCrHO2", "space_group": "P4/mmm", "property": "orbital make-up of the electronic states", "method": {"name": "r²SCAN, with Löwdin's projections of the states", "program": "our DFT code", "known_error": "In our tests on 61 crystals, our DFT code and VASP agreed within 0.05 eV on a centre and 1 point on a share nine times in ten, but another choice of orbitals often changes a share by 10 to 60% of itself, and typically moves a centre by 0.1 eV, or by 0.3 for an early metal's d and 0.7 for a metal's p."}, "notes": ["Our DFT code projects the states on free atoms' orbitals, made orthogonal by Löwdin's method, and our own script averages over energy, so counts and shares are approximate.", "A shell's centre is the mean energy of the middle 80% of its filled states, over all its element's atoms, and its marks are the means around their 10% and 90% points. Its count includes its share of the bonds, so a formally empty shell has one too.", "What a shell has below the lowest energy that is counted, as in the 2s bands of N, O and F, is left out, so its count can be short.", "Energies are from the valence-band top, and states are counted down to −12 eV. A shell may have gaps between its marks, so its centre is a mean and needn't be a level. Weight in a distant band can pull a mark far out, and the centre too.", "The shares of the highest filled and the lowest empty state are means over any states that are degenerate with them. Those within 0.3 eV can differ, since a flatter band nearby can outweigh that state.", "The rest of the states lies in shells that aren't named, such as most elements' outer s, or in no orbital, as between the atoms. Most metals' empty p shells aren't projected on, so their neighbours' counts and shares take in part of that weight.", "The empty d shell of Sr is projected on for the shares, and not for the counts.", "The d shell of Sr is wide enough to take in part of the neighbours' states, so its weight in the filled states can be too high.", "The remaining notes are on the crystal's structure and ground state.", "r²SCAN can choose the wrong magnetic order, or give one to a crystal that really has none."], "caution": "The crystal's structure or ground state is in some doubt; see the notes after the results.", "structure": {"cell": {"a": 3.928, "c": 3.55}, "sites": [["Sr", "1a", 0, 0, 0], ["Cr", "1d", 0.5, 0.5, 0.5], ["O", "2e", 0, 0.5, 0.5], ["H", "1c", 0.5, 0.5, 0]], "relaxed_in": "r²SCAN", "starting_structure": "a calculated one from the Materials Project"}, "values": {"filled_shells": {"Cr 3d": {"electrons_per_atom": 4.4, "centre_eV": -2.65, "lower_mark_eV": -5.2, "upper_mark_eV": -0.5}, "O 2p": {"electrons_per_atom": 5.2, "centre_eV": -3.58, "lower_mark_eV": -5.3, "upper_mark_eV": -1.5}, "H 1s": {"electrons_per_atom": 1.3, "centre_eV": -5.07, "lower_mark_eV": -6.3, "upper_mark_eV": -2.6}}, "shares_within_0.3_eV_of_the_valence_band_top_percent": {"Cr 3d": 61, "O 2p": 35, "Sr 4d": 2, "the rest": 2}, "shares_within_0.3_eV_of_the_conduction_band_bottom_percent": {"Cr 3d": 82, "O 2p": 4, "H 1s": 3, "Sr 4d": 3, "the rest": 8}, "shares_of_the_highest_filled_state_percent": {"Cr 3d": 59, "O 2p": 37, "Sr 4d": 2, "the rest": 2}, "shares_of_the_lowest_empty_state_percent": {"Cr 3d": 87, "H 1s": 1, "O 2p": 1, "the rest": 11}}, "ground_state": {"method": "r²SCAN", "program": "our DFT code", "energy_above_hull_meV_per_atom": 0, "magnetic_order": "antiferromagnetic"}, "notes_on_the_results": {"notes": ["The remaining notes are on the crystal's structure and ground state.", "Without a U, the gap in r²SCAN of a compound with moments on an open d shell can be several times too narrow."]}, "run_times": {"this_property": ["Our DFT code, r²SCAN single point with density of states, 2 runs (10 atoms, 8×8×8 k-mesh, 14×14×14 k-mesh for the density of states, spin-polarised): 18 to 23 s each on 16 vCPUs (Intel Xeon).", "Of these, the runs added for the analysis of the shells (methods run: r²SCAN) used 6.1 vCPU-minutes.", "Of these, the runs added for the analysis of the band edges (methods run: r²SCAN) used 4.8 vCPU-minutes.", "A calculation may also rest on runs that weren't added for it."]}}